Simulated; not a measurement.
{"formula": "PtN2S2", "space_group": "C2/m", "property": "point defect", "of": {"defect": "C on N's site"}, "method": {"name": "HSE06 supercell at one k-point, with the atoms held where r²SCAN+rVV10 left them after a search in PBEsol, and corrected for its size", "program": "VASP 6.6.1, with our DFT code for the band gap and the permittivities, our DFT code for the search for higher spins, and pydefect 0.10.1 for the correction"}, "notes": ["Charges from +1 to −1 were calculated, in a supercell of 60 atoms whose images lie 10.6 Å apart. There, at one mean-value k-point, away from Γ, VASP relaxed ten defect structures with PBEsol, and then, with r²SCAN+rVV10, the best at each charge that the defect held. A relaxation stops, often at its first step in the second functional, once it is predicted to gain under 4 meV more in the first or 8 meV in the second, and that gain is counted. One that runs out of steps may have up to 50 meV left. The size correction (after Kumagai and Oba) uses a static permittivity of 2.9 to 9.4 by axis.", "In such a compound of Pt, HSE06's gap may be too wide as well as too narrow, and the levels' depths err with it.", "The remaining notes are on the crystal's structure and ground state.", "The gap in r²SCAN+rVV10 is typically 20 to 30% too narrow, by our tests."], "caution": "Some of these results are doubtful; see the notes after them.", "values": {"host_band_gap_eV": 2.67, "stable_charges": [1, 0, -1], "transition_levels": [{"charges": "+1/0", "above_valence_band_eV": null, "below_conduction_band_eV": null}, {"charges": "0/-1", "above_valence_band_eV": null, "below_conduction_band_eV": null}]}, "structure": {"cell": {"a": 6.117, "b": 3.528, "c": 9.237, "beta": 95.18}, "sites": [["Pt", "2a", 0, 0, 0], ["N", "4i", 0.0416, 0, 0.45], ["S", "4i", 0.3149, 0, 0.8651]], "relaxed_in": "r²SCAN+rVV10", "starting_structure": "a calculated one from the Alexandria database"}, "ground_state": {"method": "r²SCAN+rVV10", "program": "our DFT code", "energy_above_hull_meV_per_atom": 20, "magnetic_order": "none"}, "notes_on_the_results": {"notes": ["VASP then ran HSE06 on three of the defect's structures and on the perfect cell, with the atoms held. Those are the states that were stable in r²SCAN or might become so, and the hybrid hasn't tested any other charge. The valence-band top is the perfect cell's highest level, moved by r²SCAN's step from its k-point to the true top, and the gap of 2.7 eV is HSE06's by our DFT code. These values leave out spin–orbit coupling, which narrows the ground state's gap by 0.05 eV.", "As the Fermi level rises through the gap, the defect's charge goes from +1 to 0, then −1.", "At a charge of −1, it has 1 N at 1.17 Å, where N had 1 N at 1.09 Å, and lies 1.8 Å off the site, and one N atom has moved 1.4 Å off its site. At a charge of 0, with one unpaired electron and 78% of the atoms' spin on one Pt and one S, it has 1 N at 1.17 Å, where N had 1 N at 1.09 Å, and lies 1.8 Å off the site, and one N atom has moved 1.3 Å off its site. At a charge of +1, it has 1 N at 1.17 Å, where N had 1 N at 1.09 Å, and lies 2.0 Å off the site, and one N atom has moved 1.3 Å off its site.", "Where a closed shell's last filled and first empty orbitals lay close in energy and were at least partly localised, our DFT code relaxed it in r²SCAN+rVV10 both without spin and as a triplet. For the charge of −1, where they lay 0.76 eV apart, the triplet lies 0.17 eV higher than the closed shell. So the spin at −1 is unsure in r²SCAN+rVV10. Our DFT code then ran HSE06 on both spins, each held at its own structure in r²SCAN+rVV10. In HSE06 the triplet at −1 is 0.18 eV higher than the closed shell. No state with opposed spins and no net moment was sought.", "At a charge of −1, HSE06 leaves a force of 0.9 eV/Å, net of any in the perfect cell, on an atom, so that state might gain up to some tenths of an eV by relaxing.", "At a charge of +1 it has moved so far that it is really an interstitial beside a vacancy. Only the nearest neighbours are listed, so longer bonds may be left out.", "At one or more charges, the potentials at the distant atoms, on which the correction for the supercell's size is aligned, disagree among themselves. So that correction is unusually uncertain there, and the values that it's likeliest to spoil aren't given."], "on_the_method": {"known_error": "Only two deep acceptors' levels were checked, which were 0.06 and 0.13 eV deeper than measured."}}, "run_times": {"this_property": ["Our DFT code, r²SCAN single point, 2 runs (5 atoms): 5 s (98 k-points) and 11 s (384 k-points) on 4 vCPUs (AMD EPYC).", "Our DFT code, r²SCAN single point with band energies, 3 runs (5 atoms, 98 k-points): from 5 s (bands at 15 k-points) to 8 s (bands at 165 k-points) on 4 vCPUs (AMD EPYC), summing to 19 s.", "Our DFT code, HSE06 single point with band energies (5 atoms, 98 k-points, bands at 10 k-points): 47 s on 16 vCPUs (AMD EPYC).", "Our DFT code, r²SCAN single point with band energies (5 atoms, 192 k-points, bands at 4 k-points): 6 s on 4 vCPUs (AMD EPYC).", "Our DFT code, r²SCAN DFPT Γ-point phonons, permittivity and Born charges with their ground state (5 atoms, 192 k-points, further k-points of its own for the field's response): 28 s on 16 vCPUs (AMD EPYC).", "pydefect, finite-size charge corrections, 14 runs: 2 to 4 s each on 4 vCPUs, summing to 38 s.", "Our DFT code, r²SCAN+rVV10 relaxation of a supercell's atoms, to compare its spins, 2 runs (60 atoms, 1 k-point): 1.9 min (4 steps) and 17 min (spin-polarised, 9 steps) on 4 vCPUs (Intel Xeon).", "Our DFT code, HSE06 single point of a supercell, to compare its spins, 2 runs (60 atoms, 1 k-point): 3.2 min and 6.0 min (spin-polarised) on 4 vCPUs (Intel Xeon).", "Its runs, timed or not, include those on the perfect crystal, and the semilocal search for the defect's structures."]}}